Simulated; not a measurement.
{"formula": "BaTi4N6", "space_group": "Cmcm", "property": "refractive index and optical absorption", "method": {"name": "r²SCAN by independent particles, moved to HSE06's gap, without excitons, local fields, phonons or spin–orbit coupling", "program": "dft", "known_error": "In our tests on 54 crystals with direct gaps over 1.2 eV, it missed the refractive index measured below the gap by 3% on average, while Abbe numbers were about a quarter too high, and absorption near the edge was often only half the measured."}, "notes": ["The onsets share the error of HSE06's gap. In our tests on 150 semiconductors to which it gave 1 to 4 eV, HSE06 missed the measured gap by 0.3 eV on average, and was up to about 1 eV too narrow in ionic ones.", "Coordinates of k are in the reciprocal axes of the conventional cell."], "caution": "Some of these results are doubtful; see the notes after them.", "structure": {"cell": {"a": 3.055, "b": 10.178, "c": 16.237}, "sites": [["Ba", "4c", 0, 0.1519, 0.25], ["Ti", "8f", 0, 0.1022, 0.6331], ["Ti", "8f", 0, 0.3701, 0.5458], ["N", "4a", 0, 0, 0], ["N", "4c", 0, 0.8631, 0.25], ["N", "8f", 0, 0.2618, 0.0804], ["N", "8f", 0, 0.4768, 0.64]], "relaxed_in": "r²SCAN", "starting_structure": "a guess, made by putting other elements into a known structure and scaling its cell"}, "values": {"refractive_index_at_long_wavelengths": 3.47, "electronic_permittivity": 12.1, "refractive_index_at_589_nm": 3.98, "refractive_index_at_589_nm_by_polarisation": {"along a": 4.01, "along b": 3.72, "along c": 4.22}, "birefringence_at_long_wavelengths": 0.181, "birefringence_at_589_nm": 0.499, "abbe_number": null, "onset_of_direct_absorption_at_1_per_μm_eV": 1.32, "onset_above_band_gap_eV": 0.23, "onset_of_direct_absorption_at_10_per_μm_eV": 1.58, "direct_absorption_at_589_nm_per_μm": 9.9, "efficiency_of_an_ideal_solar_cell_0.5_μm_thick_by_direct_absorption_percent": 25.4}, "ground_state": {"method": "r²SCAN", "program": "dft", "energy_above_hull_meV_per_atom": 137, "magnetic_order": "none"}, "notes_on_the_results": {"notes": ["Every transition is moved up by 0.51 eV, which makes the least direct gap 1.31 eV, as in HSE06. The band gap in HSE06 is 1.08 eV, and without phonons nothing is absorbed between the two.", "The transition across r²SCAN's least direct gap, at the zone-boundary point k = (0, 1, 0), is weak: its Kane energy 2|p|²/m is 0.34 eV, as a mean over polarisations (0.23 along a, 0.78 along b and 0.00 along c). That is summed over the 2 transitions within about 0.03 eV of the lowest. The first transition at that point whose mean Kane energy is 1 eV or more lies 1.50 eV higher.", "Some polarisation reaches 1 per μm at 1.31 eV, and at 1.53 eV all of them do, a spread of 0.22 eV. By axis, it is first reached at 1.31 eV along a, 1.31 eV along b and 1.53 eV along c.", "Up to 8 eV, the mean ε₂, smoothed, has peaks of 4.8 at 1.7 eV and 13 at 4.0 eV.", "Light of 589 nm lies above the direct gap, so the index there is the real part of a complex one, which we haven't tested and which can change fast with the wavelength. The mean index rises by 0.2546 from 656 to 486 nm, for an Abbe number of 11.8, which doesn't count, since the crystal absorbs at or near those wavelengths.", "Sunlight (AM1.5G) offers 44.5 mA/cm² above the band gap of 1.08 eV, of which a film 500 nm thick on a mirror, with no reflection at its front, absorbs 35.2 by direct transitions. With only the radiative loss of a perfect absorber with that gap, a film's efficiency would be 25.4%.", "The remaining notes are on the crystal's structure and ground state.", "At its size, the gap in r²SCAN is typically 20 to 40% too narrow, by our tests, and can be under half the real one."]}, "run_times": {"this_property": ["HSE06 single point with band energies (22 atoms, 54 k-points, bands at 4 k-points): 58 s on 16 vCPUs (AMD EPYC).", "r²SCAN single point with independent-particle optics, 2 runs (22 atoms, 160 k-points): 99 s (1 k-point for the optics, 78 empty bands) and 53 min (109 empty bands) on 4 vCPUs (AMD EPYC).", "Together these used 3.9 vCPU-hours."]}}